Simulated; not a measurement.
{"formula": "La2IrSn2", "space_group": "C2/m", "property": "orbital make-up of the electronic states", "method": {"name": "r²SCAN, with Löwdin's projections of the states", "program": "our DFT code", "known_error": "In our tests on 61 crystals, our DFT code and VASP agreed within 0.05 eV on a centre and 1 point on a share nine times in ten, but another choice of orbitals often changes a share by 10 to 60% of itself, and typically moves a centre by 0.1 eV, or by 0.3 for an early metal's d and 0.7 for a metal's p."}, "notes": ["Our DFT code projects the states on free atoms' orbitals, made orthogonal by Löwdin's method, and our own script averages over energy, so counts and shares are approximate.", "A shell's centre is the mean energy of the middle 80% of its filled states, over all its element's atoms, and its marks are the means around their 10% and 90% points. Its count includes its share of the bonds, so a formally empty shell has one too.", "Energies are from the Fermi level, and states are counted down to −12 eV, or −17 for La 5d, Sn 5s and Sn 5p. A shell may have gaps between its marks, so its centre is a mean and needn't be a level. Weight in a distant band can pull a mark far out, and the centre too.", "Densities of states are of both spins, and are converged to about 5%, except beside narrow peaks and in dips. Those at the Fermi level are averaged over about 0.1 eV, so beside a steep edge they take in its tail.", "The rest of the states lies in shells that aren't named, such as most elements' outer s, or in no orbital, as between the atoms. Most metals' empty p shells aren't projected on, so their neighbours' counts and shares take in part of that weight.", "The d shell of La is wide enough to take in part of the neighbours' states, so its weight in the filled states and at the Fermi level can be too high.", "The f shell of La is empty in the free atom, so its count is mixed in from other states, and its weight in the filled states and at the Fermi level depends much on the projection.", "These states are calculated without spin–orbit coupling, which would split Ir 5d and Sn 5p."], "values": {"filled_shells": {"La 5d": {"electrons_per_atom": 2.1, "centre_eV": -2.03, "lower_mark_eV": -6.2, "upper_mark_eV": -0.3}, "La 4f": {"electrons_per_atom": 0.2, "centre_eV": -1.49, "lower_mark_eV": -4.0, "upper_mark_eV": -0.2}, "Ir 5d": {"electrons_per_atom": 8.1, "centre_eV": -2.33, "lower_mark_eV": -3.6, "upper_mark_eV": -1.0}, "Sn 5s": {"electrons_per_atom": 1.4, "centre_eV": -7.42, "lower_mark_eV": -8.6, "upper_mark_eV": -4.0}, "Sn 5p": {"electrons_per_atom": 2.8, "centre_eV": -2.31, "lower_mark_eV": -4.8, "upper_mark_eV": -0.5}}, "states_at_the_fermi_level_per_eV_per_atom": 0.7, "mean_states_per_eV_per_atom_in_ranges_from_the_fermi_level": {"−1.5 to 0 eV": 0.79, "−0.3 to 0 eV": 0.7, "0 to 0.3 eV": 0.43, "0 to 1.5 eV": 0.58}, "shares_at_the_fermi_level_percent": {"La 5d": 44, "Sn 5p": 25, "Ir 5d": 15, "La 4f": 4, "Sn 5s": 2, "the rest": 9}, "states_at_the_fermi_level_per_eV_per_atom_of_its_element": {"La 5d": 0.77, "La 4f": 0.077, "Ir 5d": 0.54, "Sn 5s": 0.027, "Sn 5p": 0.45}}, "structure": {"cell": {"a": 11.556, "b": 4.624, "c": 11.407, "beta": 116.37}, "sites": [["La", "4i", 0.0015, 0, 0.1676], ["La", "4i", 0.1927, 0, 0.6291], ["Ir", "4i", 0.2736, 0, 0.1722], ["Sn", "4i", 0.3347, 0, 0.9521], ["Sn", "4i", 0.4833, 0, 0.6206]], "relaxed_in": "r²SCAN", "starting_structure": "a calculated one from the Alexandria database"}, "ground_state": {"method": "r²SCAN", "program": "our DFT code", "energy_above_hull_meV_per_atom": 19, "magnetic_order": "none"}, "notes_on_the_results": {"notes": ["Within 1.5 eV of the Fermi level the density of states, per eV and atom and averaged over about 0.1 eV, is highest (1.09) at the upper end of that range. Within 1.5 eV of the Fermi level it is lowest (0.29) at +1.10 eV."]}, "run_times": {"this_property": ["Our DFT code, r²SCAN single point with density of states (10 atoms, 9×9×9 k-mesh, 16×16×16 k-mesh for the density of states): 2.1 min on 16 vCPUs (AMD EPYC)."]}}